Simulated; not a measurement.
{"formula": "La6PTe3S2", "space_group": "C2/m", "property": "electric field gradients and quadrupole couplings", "method": {"name": "r²SCAN+rVV10", "program": "dft", "known_error": "In our tests on 74 crystals, 83 quadrupole couplings of various elements lay typically 10% from the measured ones, and within 25% four times in five, though small ones can be far off."}, "notes": ["The gradients are for atoms at rest. Vzz is the tensor's principal value of largest size. A coupling is the size of eQVzz/h, for the isotope's tabulated quadrupole moment Q (Stone, IAEA, INDC(NDS)-0833, 2021). A site's number counts its element's sites in the structure's order.", "Spin–orbit coupling is left out, which can move the gradients at and beside Te. In our tests it moved some heavy elements' by next to nothing, and Bi's in Bi₂Se₃ by over half."], "caution": "Some of these results are doubtful; see the notes after them.", "values": {"sites": {"La1": {"Vzz_1e21_V_per_m2": -3.91, "asymmetry": 0.17, "Vzz_axis": "towards a neighbouring P", "isotope": "139La", "quadrupole_coupling_size_MHz": 19.5, "highest_NQR_line_MHz": 4.16}, "La2": {"Vzz_1e21_V_per_m2": -3.89, "asymmetry": 0.16, "Vzz_axis": "towards a neighbouring P", "isotope": "139La", "quadrupole_coupling_size_MHz": 19.4, "highest_NQR_line_MHz": 4.14}, "P": {"Vzz_1e21_V_per_m2": 0.25, "asymmetry": 0.03}, "Te1": {"Vzz_1e21_V_per_m2": 2.67, "asymmetry": 0.17}, "Te2": {"Vzz_1e21_V_per_m2": 2.39, "asymmetry": 0.02}, "S": {"Vzz_1e21_V_per_m2": 0.05, "asymmetry": 0.1, "isotope": "33S", "quadrupole_coupling_size_MHz": 0.088, "highest_NQR_line_MHz": 0.044}}}, "structure": {"cell": {"a": 7.481, "b": 12.963, "c": 7.767, "beta": 108.73}, "sites": [["La", "4i", 0.2602, 0, 0.7878], ["La", "8j", 0.2363, 0.1655, 0.2125], ["P", "2a", 0, 0, 0], ["Te", "2d", 0, 0.5, 0.5], ["Te", "4h", 0, 0.1668, 0.5], ["S", "4g", 0, 0.3333, 0]], "relaxed_in": "r²SCAN+rVV10", "starting_structure": "a calculated one from the Alexandria database"}, "ground_state": {"method": "r²SCAN+rVV10", "program": "dft", "energy_above_hull_meV_per_atom": 0, "magnetic_order": "none"}, "notes_on_the_results": {"notes": ["At P, Te1, Te2 and S, a coarser mesh of k-points may change the gradient by up to a quarter, or by 0.04 × 10²¹ V/m² where it is small."]}, "run_times": {"this_property": ["r²SCAN+rVV10 single point with electric field gradients, 2 runs (12 atoms): 20 s (294 k-points) and 35 s (525 k-points) on 16 vCPUs (AMD EPYC)."]}}